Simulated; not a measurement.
{"formula": "Li8TaNb7O24", "space_group": "R3", "property": "band gap", "method": {"name": "HSE06, without phonons or spin–orbit coupling, but for the values that name the coupling", "program": "dft"}, "notes": ["Whether the gap is direct is left open, since the calculated cell is nearly 4 copies of a smaller one, whose bands it folds together.", "The change that spin–orbit coupling makes to the gap is from HSE06 made self-consistent with it."], "values": {"band_gap_eV": 5.04, "gap_type": null, "least_direct_gap_eV": null, "band_gap_with_spin_orbit_eV": 4.99}, "structure": {"cell": {"a": 10.274, "c": 13.874}, "sites": [["Li", "3a", 0, 0, 0], ["Li", "3a", 0, 0, 0.4978], ["Li", "9b", 0.0001, 0.4999, 0.4984], ["Li", "9b", 0.1666, 0.8326, 0.3323], ["Ta", "3a", 0, 0, 0.7836], ["Nb", "3a", 0, 0, 0.2802], ["Nb", "9b", 0.0021, 0.5017, 0.281], ["Nb", "9b", 0.1666, 0.8334, 0.1135], ["O", "9b", 0.0222, 0.1717, 0.2171], ["O", "9b", 0.022, 0.3508, 0.7168], ["O", "9b", 0.0225, 0.6721, 0.2174], ["O", "9b", 0.0237, 0.8515, 0.7173], ["O", "9b", 0.1494, 0.4777, 0.217], ["O", "9b", 0.1497, 0.6719, 0.7173], ["O", "9b", 0.1616, 0.0185, 0.8834], ["O", "9b", 0.1615, 0.1445, 0.3839]], "relaxed_in": "r²SCAN", "starting_structure": "an ordered model of a disordered alloy, made by putting other elements into a structure from the Materials Project or the Crystallography Open Database and relaxing it with the learned potential PET-OMat"}, "ground_state": {"method": "r²SCAN", "program": "dft", "energy_above_hull_meV_per_atom": 0, "band_gap_eV": 4.01, "band_gap_with_spin_orbit_eV": 3.96, "magnetic_order": "none"}, "notes_on_the_results": {"on_the_method": {"known_error": "In our tests on 35 oxides of early transition metals to which it gave over 4 eV, HSE06's gap was always wider than the measured one, mostly an edge of absorption, by 1.0 eV on average."}}, "run_times": {"this_property": ["HSE06 single point with band energies, 2 runs (40 atoms, 3×3×3 k-mesh): 66 s (bands at 2 k-points) and 82 s (bands at 6 k-points) on 16 vCPUs (AMD EPYC).", "HSE06+SOC single point with band energies (40 atoms, 3×3×3 k-mesh, bands at 2 k-points): 19 min on 8 vCPUs (Intel Xeon).", "Together these used 3.2 vCPU-hours."]}}